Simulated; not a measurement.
{"formula": "La2Co2AlC", "space_group": "Immm", "property": "phonon spectrum", "method": {"name": "harmonic phonons by finite displacements in r²SCAN", "program": "The DFT code for the forces and phonopy 4.13 for the dynamical matrices, with our own scripts for the force constants, their interpolation and the sums", "known_error": "In our tests on crystals that r²SCAN makes magnetic metals, the highest optical frequency at Γ, without any longitudinal shift, was typically 4% from the measured one and at worst 19% (12 crystals), but it gave a stable ferromagnet (hcp Co) a large imaginary mode in two programs. Those tests had phonopy's usual interpolation, and not this one, which hasn't been tested against measurement. It's least sure for the softest sound waves, which it can make too stiff or too soft, and so for the displacements, above all in layers, chains or molecules."}, "notes": ["The force constants are from frozen waves at 6 distinct wavevectors, on a superlattice that is at least 8 Å across.", "Its magnetic state has less symmetry than its space group, as has any distortion that comes with it, which can split modes, and where it makes two kinds of one named point, the softer is listed.", "The electrons are smeared by 0.15 eV, which weakens any anomaly that comes from the Fermi surface.", "On a superlattice under 10 Å across the displacements may be off by 5% or more, since it has few of the long waves on which they rest.", "The sums over the modes are given whether or not the crystal survives to each temperature, and leave out anharmonicity, thermal expansion, the electrons' part and the spins' part.", "The k-points can move a metal's low modes far: in our tests a denser mesh raised one by half in one metal, and made a large imaginary one real in another.", "The spectrum is that of this magnetic state, and weak moments that the real metal lacks could hide an instability.", "An instability that the Fermi surface causes between the calculated wavevectors could be missed, as could a weak one to a uniform strain.", "The Debye temperature is that of a Debye spectrum with the same mean frequency, and can lie far from the usual one, which rests on the sound waves.", "Wavevectors q are in the reciprocal axes of the conventional cell."], "caution": "The crystal's structure or ground state is in some doubt; see the notes after the results.", "structure": {"cell": {"a": 4.216, "b": 6.024, "c": 9.063}, "sites": [["La", "4i", 0, 0, 0.3109], ["Co", "4g", 0, 0.2056, 0], ["Al", "2b", 0, 0.5, 0.5], ["C", "2d", 0.5, 0, 0.5]], "relaxed_in": "r²SCAN", "starting_structure": "a calculated one, made by putting other elements into a structure from the Materials Project or the Crystallography Open Database and relaxing it with the learned potential PET-OMat"}, "values": {"has_imaginary_modes": false, "highest_frequency_cm-1": 839, "optical_frequencies_at_gamma_cm-1": [91, 101, 108, 111, 115, 126, 128, 199, 201, 251, 296, 369, 372, 459, 825], "frequencies_at_zone_boundary_cm-1": {"q = (0, 0, 1)": [45, 51, 51, 55, 82, 95, 105, 113, 127, 127, 194, 198, 246, 294, 369, 375, 449, 831], "q = (0, 1/2, 1/2)": [60, 69, 79, 82, 83, 93, 94, 136, 144, 192, 192, 194, 223, 312, 373, 379, 447, 839], "q = (1/2, 1/2, 0)": [61, 81, 86, 97, 108, 109, 120, 122, 155, 180, 182, 194, 280, 291, 359, 362, 487, 833], "q = (1/2, 0, 1/2)": [73, 79, 85, 90, 93, 98, 117, 126, 129, 183, 189, 193, 246, 274, 368, 374, 477, 829]}, "dispersion_cm-1": {"(ζ, 0, 0)": {"ζ = 0": [0, 0, 0, 91, 101, 108, 111, 115, 126, 128, 199, 201, 251, 296, 369, 372, 459, 825], "ζ = 1/4*": [41, 49, 88, 95, 97, 102, 111, 125, 128, 144, 192, 196, 264, 278, 367, 373, 469, 828], "ζ = 1/2*": [72, 78, 87, 88, 99, 103, 117, 120, 125, 185, 190, 193, 247, 274, 368, 374, 478, 830], "ζ = 3/4*": [65, 65, 74, 83, 86, 107, 117, 119, 122, 142, 190, 192, 260, 276, 371, 372, 463, 831], "ζ = 1": [45, 51, 51, 55, 82, 95, 105, 113, 127, 127, 194, 198, 246, 294, 369, 375, 449, 831]}, "(0, ζ, 0)": {"ζ = 0": [0, 0, 0, 91, 101, 108, 111, 115, 126, 128, 199, 201, 251, 296, 369, 372, 459, 825], "ζ = 1/4*": [20, 34, 61, 98, 99, 104, 116, 120, 137, 140, 198, 198, 242, 304, 372, 373, 455, 831], "ζ = 1/2*": [38, 65, 79, 86, 90, 92, 116, 120, 138, 191, 194, 197, 223, 311, 373, 379, 448, 838], "ζ = 3/4*": [47, 57, 64, 85, 95, 99, 104, 125, 127, 143, 193, 197, 238, 303, 370, 377, 448, 835], "ζ = 1": [45, 51, 51, 55, 82, 95, 105, 113, 127, 127, 194, 198, 246, 294, 369, 375, 449, 831]}, "(0, 0, ζ)": {"ζ = 0": [0, 0, 0, 91, 101, 108, 111, 115, 126, 128, 199, 201, 251, 296, 369, 372, 459, 825], "ζ = 1/4*": [13, 19, 41, 88, 99, 107, 110, 111, 127, 133, 195, 200, 250, 296, 370, 371, 457, 827], "ζ = 1/2*": [25, 34, 70, 80, 92, 97, 108, 117, 124, 134, 190, 197, 249, 295, 370, 372, 454, 829], "ζ = 3/4*": [37, 43, 67, 67, 85, 95, 106, 115, 126, 128, 194, 195, 247, 294, 369, 374, 450, 830], "ζ = 1": [45, 51, 51, 55, 82, 95, 105, 113, 127, 127, 194, 198, 246, 294, 369, 375, 449, 831]}}, "density_of_states": {"bin_width_cm-1": 50, "percent_of_modes": [2, 24, 25, 15, 2, 8, 1, 11, 0, 5, 0, 0, 0, 0, 0, 0, 6]}, "mean_frequency_cm-1": 222, "mean_frequency_by_element_cm-1": {"La": 93, "Co": 186, "Al": 250, "C": 525}, "debye_temperature_of_the_mean_frequency_K": 426, "widest_gap_cm-1": 338, "branch_groups": [{"branches": 12, "range_cm-1": [0, 201], "kinetic_energy_percent": {"La": 50, "Co": 37, "Al": 12}}, {"branches": 2, "range_cm-1": [223, 312], "kinetic_energy_percent": {"Co": 58, "Al": 42}}, {"branches": 2, "range_cm-1": [358, 379], "kinetic_energy_percent": {"C": 47, "Al": 39, "Co": 13}}, {"branches": 1, "range_cm-1": [447, 487], "kinetic_energy_percent": {"C": 95}}, {"branches": 1, "range_cm-1": [825, 839], "kinetic_energy_percent": {"C": 91}}], "zero_point_energy_meV_per_atom": 41.3, "vibrational_free_energy_meV_per_atom": {"50 K": 41, "100 K": 37, "200 K": 18, "298 K": -10, "600 K": -138, "1000 K": -365}, "vibrational_entropy_J_per_K_mol_atoms": {"50 K": 3.9, "100 K": 11.5, "200 K": 23.5, "298 K": 31.9, "600 K": 48.1, "1000 K": 60.5}, "isochoric_heat_capacity_J_per_K_mol_atoms": {"50 K": 7.6, "100 K": 14.3, "200 K": 19.9, "298 K": 22.0, "600 K": 24.0, "1000 K": 24.6}, "isochoric_specific_heat_at_298_K_J_per_g_K": 0.304, "mean_on_site_force_constant_N_per_m": {"La": 80, "Co": 165, "Al": 111, "C": 229}, "rms_displacement_along_one_axis_at_298_K_Å": {"La": 0.094, "Co": 0.091, "Al": 0.091, "C": 0.094}, "rms_displacement_along_one_axis_at_0_K_Å": {"La": 0.038, "Co": 0.045, "Al": 0.054, "C": 0.06}, "rms_displacement_by_axis_at_298_K_Å": {"La": {"a": 0.09, "b": 0.097, "c": 0.094}, "Co": {"a": 0.082, "b": 0.077, "c": 0.111}, "Al": {"a": 0.08, "b": 0.087, "c": 0.104}, "C": {"a": 0.085, "b": 0.081, "c": 0.112}}}, "ground_state": {"method": "r²SCAN", "program": "dft", "energy_above_hull_meV_per_atom": 0, "magnetic_order": "antiferromagnetic"}, "notes_on_the_results": {"notes": ["For the interpolation, each force constant is shared among its pair's periodic images, with weights that fall as the seventh power of their distance, and the shares are then adjusted to meet Born and Huang's conditions of rotational invariance and zero stress. That leaves the modes at the superlattice's own wavevectors as they were calculated.", "The zone's boundary is listed only where a wave doubles the cell. The softest mode there has 46% of its kinetic energy on Co and 44% on La, and moves the atoms mostly along a. Co moves furthest.", "The forces are those of its calculated antiferromagnetic order at 0 K.", "The dispersion's lines are in the reciprocal axes of the conventional cell, and run from Γ up to the wave that doubles the primitive cell. A point with * is interpolated, which is least sure for the lowest branches, and can make a real mode imaginary, or an imaginary one real. On a superlattice under 10 Å across, a low mode with * can be off by half or more, as one was in our test of HfVGe. The moments make some equivalent directions unlike. Each line is only one of those, and its indices don't say which.", "The remaining notes are on the crystal's structure and ground state.", "DFT often gives a metal weak moments that the real one lacks, so this one's may not be real."]}, "run_times": {"this_property": ["r²SCAN single point, 57 runs (spin-polarised): from 73 s (12 atoms, 384 k-points) to 22 min (24 atoms, 192 k-points) on 16 vCPUs, summing to 10 h.", "phonopy, phonon spectrum and thermal properties from given force constants (6 atoms): 1 s on 4 vCPUs (Intel Xeon).", "phonopy, phonon spectrum and thermal properties from given force constants (6 atoms): 1 s on 1 vCPU (Intel Xeon).", "phonopy, phonon density of states from given force constants (6 atoms): 1 s on 1 vCPU (Intel Xeon).", "phonopy, phonon dispersion from given force constants (6 atoms): 1 s on 1 vCPU (Intel Xeon).", "Together these used 160 vCPU-hours."]}}